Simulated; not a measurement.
{"formula": "Ca3Pt2Ga2", "space_group": "Pbcm", "property": "orbital make-up of the electronic states", "method": {"name": "r²SCAN, with Löwdin's projections of the states", "program": "our DFT code", "known_error": "In our tests on 61 crystals, our DFT code and VASP agreed within 0.05 eV on a centre and 1 point on a share nine times in ten, but another choice of orbitals often changes a share by 10 to 60% of itself, and typically moves a centre by 0.1 eV, or by 0.3 for an early metal's d and 0.7 for a metal's p."}, "notes": ["Our DFT code projects the states on free atoms' orbitals, made orthogonal by Löwdin's method, and our own script averages over energy, so counts and shares are approximate.", "A shell's centre is the mean energy of the middle 80% of its filled states, over all its element's atoms, and its marks are the means around their 10% and 90% points. Its count includes its share of the bonds, so a formally empty shell has one too.", "Energies are from the Fermi level, and states are counted down to −12 eV, or −17 for Ga 4s and Ga 4p. A shell may have gaps between its marks, so its centre is a mean and needn't be a level. Weight in a distant band can pull a mark far out, and the centre too.", "Densities of states are of both spins, and are converged to about 5%, except beside narrow peaks and in dips. Those at the Fermi level are averaged over about 0.1 eV, so beside a steep edge they take in its tail.", "The rest of the states lies in shells that aren't named, such as most elements' outer s, or in no orbital, as between the atoms. Most metals' empty p shells aren't projected on, so their neighbours' counts and shares take in part of that weight.", "The empty d shell of Ca is projected on for the shares, and not for the counts.", "The d shell of Ca is wide enough to take in part of the neighbours' states, so its weight at the Fermi level can be too high.", "These states are calculated without spin–orbit coupling, which would split Pt 5d."], "values": {"filled_shells": {"Pt 5d": {"electrons_per_atom": 9.2, "centre_eV": -3.36, "lower_mark_eV": -4.5, "upper_mark_eV": -2.4}, "Ga 4s": {"electrons_per_atom": 1.5, "centre_eV": -6.35, "lower_mark_eV": -8.1, "upper_mark_eV": -1.8}, "Ga 4p": {"electrons_per_atom": 2.9, "centre_eV": -2.24, "lower_mark_eV": -4.7, "upper_mark_eV": -0.3}}, "states_at_the_fermi_level_per_eV_per_atom": 0.37, "mean_states_per_eV_per_atom_in_ranges_from_the_fermi_level": {"−1.5 to 0 eV": 0.43, "−0.3 to 0 eV": 0.49, "0 to 0.3 eV": 0.32, "0 to 1.5 eV": 0.56}, "shares_at_the_fermi_level_percent": {"Ga 4p": 49, "Ca 3d": 26, "Pt 5d": 12, "Ga 4s": 2, "the rest": 12}, "states_at_the_fermi_level_per_eV_per_atom_of_its_element": {"Ca 3d": 0.22, "Pt 5d": 0.15, "Ga 4s": 0.022, "Ga 4p": 0.62}}, "structure": {"cell": {"a": 5.76, "b": 7.873, "c": 13.784}, "sites": [["Ca", "4d", 0.1304, 0.2422, 0.25], ["Ca", "8e", 0.3571, 0.6067, 0.5984], ["Pt", "8e", 0.1386, 0.5306, 0.0934], ["Ga", "4c", 0.1192, 0.25, 0], ["Ga", "4d", 0.3552, 0.5904, 0.25]], "relaxed_in": "r²SCAN", "starting_structure": "a calculated one from the Materials Project"}, "ground_state": {"method": "r²SCAN", "program": "our DFT code", "energy_above_hull_meV_per_atom": 0, "magnetic_order": "none"}, "notes_on_the_results": {"notes": ["Within 1.5 eV of the Fermi level the density of states, per eV and atom and averaged over about 0.1 eV, is highest (0.81) at +1.30 eV. Within 1.5 eV of the Fermi level it is lowest (0.31) at +0.25 eV."]}, "run_times": {"this_property": ["Our DFT code, r²SCAN single point with density of states, 2 runs (28 atoms, 90 k-points, 540-point k-mesh for the density of states): 1.9 to 2.0 min each on 16 vCPUs (AMD EPYC).", "Of these, the runs added for the analysis of the shells (methods run: r²SCAN) used 32 vCPU-minutes.", "Of these, the runs added for the analysis of the Fermi level (methods run: r²SCAN) used 30 vCPU-minutes.", "A calculation may also rest on runs that weren't added for it."]}}